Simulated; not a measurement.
{"formula": "La2Ag5Ga3", "space_group": "Ibam", "property": "orbital make-up of the electronic states", "method": {"name": "r²SCAN, with Löwdin's projections of the states", "program": "our DFT code", "known_error": "In our tests on 61 crystals, our DFT code and VASP agreed within 0.05 eV on a centre and 1 point on a share nine times in ten, but another choice of orbitals often changes a share by 10 to 60% of itself, and typically moves a centre by 0.1 eV, or by 0.3 for an early metal's d and 0.7 for a metal's p."}, "notes": ["Our DFT code projects the states on free atoms' orbitals, made orthogonal by Löwdin's method, and our own script averages over energy, so counts and shares are approximate.", "A shell's centre is the mean energy of the middle 80% of its filled states, over all its element's atoms, and its marks are the means around their 10% and 90% points. Its count includes its share of the bonds, so a formally empty shell has one too.", "Energies are from the Fermi level, and states are counted down to −12 eV, or −17 for La 5d, Ga 4s and Ga 4p. A shell may have gaps between its marks, so its centre is a mean and needn't be a level. Weight in a distant band can pull a mark far out, and the centre too.", "Densities of states are of both spins, and are converged to about 5%, except beside narrow peaks and in dips. Those at the Fermi level are averaged over about 0.1 eV, so beside a steep edge they take in its tail.", "The rest of the states lies in shells that aren't named, such as most elements' outer s, or in no orbital, as between the atoms. Most metals' empty p shells aren't projected on, so their neighbours' counts and shares take in part of that weight.", "The d shell of La is wide enough to take in part of the neighbours' states, so its weight in the filled states and at the Fermi level can be too high.", "The f shell of La is empty in the free atom, so its count is mixed in from other states, and its weight in the filled states and at the Fermi level depends much on the projection."], "values": {"filled_shells": {"La 5d": {"electrons_per_atom": 2.1, "centre_eV": -2.09, "lower_mark_eV": -6.3, "upper_mark_eV": -0.2}, "La 4f": {"electrons_per_atom": 0.1, "centre_eV": -1.56, "lower_mark_eV": -5.4, "upper_mark_eV": -0.1}, "Ag 4d": {"electrons_per_atom": 9.7, "centre_eV": -5.11, "lower_mark_eV": -6.0, "upper_mark_eV": -4.0}, "Ga 4s": {"electrons_per_atom": 1.3, "centre_eV": -6.37, "lower_mark_eV": -8.1, "upper_mark_eV": -1.9}, "Ga 4p": {"electrons_per_atom": 2.5, "centre_eV": -2.27, "lower_mark_eV": -5.6, "upper_mark_eV": -0.3}}, "states_at_the_fermi_level_per_eV_per_atom": 0.61, "mean_states_per_eV_per_atom_in_ranges_from_the_fermi_level": {"−1.5 to 0 eV": 0.52, "−0.3 to 0 eV": 0.66, "0 to 0.3 eV": 0.59, "0 to 1.5 eV": 0.47}, "shares_at_the_fermi_level_percent": {"Ga 4p": 40, "La 5d": 36, "Ag 4d": 7, "La 4f": 4, "Ga 4s": 3, "the rest": 12}, "states_at_the_fermi_level_per_eV_per_atom_of_its_element": {"La 5d": 1.1, "La 4f": 0.11, "Ag 4d": 0.083, "Ga 4s": 0.052, "Ga 4p": 0.81}}, "structure": {"cell": {"a": 11.081, "b": 12.413, "c": 6.259}, "sites": [["La", "8j", 0.245, 0.1265, 0], ["Ag", "4a", 0, 0, 0.25], ["Ag", "8g", 0, 0.2494, 0.25], ["Ag", "8j", 0.1399, 0.3862, 0], ["Ga", "4b", 0.5, 0, 0.25], ["Ga", "8j", 0.1306, 0.8741, 0]], "relaxed_in": "r²SCAN", "starting_structure": "a calculated one from the Alexandria database"}, "ground_state": {"method": "r²SCAN", "program": "our DFT code", "energy_above_hull_meV_per_atom": 84, "magnetic_order": "none"}, "notes_on_the_results": {"notes": ["Within 1.5 eV of the Fermi level the density of states, per eV and atom and averaged over about 0.1 eV, is highest (0.67) at −0.10 eV. Within 1.5 eV of the Fermi level it is lowest (0.33) at the lower end of that range."]}, "run_times": {"this_property": ["Our DFT code, r²SCAN single point with density of states (20 atoms, 7×7×7 k-mesh, 12×12×12 k-mesh for the density of states): 5.2 min on 16 vCPUs (Intel Xeon)."]}}